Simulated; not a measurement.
{"formula": "Fe2PdCl8", "space_group": "C2/m", "property": "effective masses", "method": {"name": "r²SCAN+U+rVV10 without spin–orbit coupling or phonons, as the bare bands' conductivity masses, averaged over each edge's carriers at 300 K", "program": "The DFT code and BoltzTraP2 26.3.1"}, "notes": ["A carrier's mass is the harmonic mean over directions.", "The distance to the next band is the least at one k-point, among the states within 0.1 eV of the edge.", "The moments are held in their order, which a real crystal may have lost at 300 K. Another order, even of nearly the same energy, can halve or double a heavy mass.", "Values are capped at 50 mₑ. A heavier mass is only rough, and the interpolation's noise can make it far too light.", "These masses can depend strongly on the U, and with the same U two codes differed by a quarter in one of our tests. Real carriers in such a crystal may hop as small polarons, which are left out.", "The remaining notes are on the crystal's structure and ground state.", "In our tests on five chlorides and bromides, the gap in r²SCAN with a U was up to 1.5 eV too narrow.", "r²SCAN+U+rVV10 can choose the wrong magnetic order, or give one to a crystal that really has none."], "caution": "Some of these results are doubtful; see the notes after them.", "values": {"electron_mass_mₑ": 29, "electron_masses_by_direction_mₑ": {"along b": 9.9, "along [101]": "over 50", "at 26° from c": "over 50"}, "electron_density_of_states_mass_mₑ": 15, "effective_density_of_conduction_states_at_300_K_per_cm3": 1.5e+21, "distance_to_the_next_conduction_band_of_its_spin_eV": 0.06, "hole_mass_mₑ": 36, "hole_masses_by_direction_mₑ": {"at 22° from c": 15, "at 5° from [101]": "over 50", "along b": "over 50"}, "hole_density_of_states_mass_mₑ": 18, "effective_density_of_valence_states_at_300_K_per_cm3": 1.9e+21, "distance_to_the_next_valence_band_of_its_spin_eV": 0.15}, "structure": {"cell": {"a": 11.827, "b": 7.208, "c": 6.75, "beta": 93.58}, "sites": [["Fe", "4i", 0.2084, 0, 0.3287], ["Pd", "2a", 0, 0, 0], ["Cl", "4i", 0.1594, 0, 0.6331], ["Cl", "4i", 0.3882, 0, 0.3084], ["Cl", "8j", 0.1171, 0.2282, 0.145]], "relaxed_in": "r²SCAN+U+rVV10 (U = 2.5 eV on Fe)", "starting_structure": "a calculated one, made by putting other elements into a structure from the Materials Project or the Crystallography Open Database and relaxing it with the learned potential PET-OMat"}, "ground_state": {"method": "r²SCAN+U+rVV10", "program": "dft", "energy_above_hull_meV_per_atom": 76, "magnetic_order": "antiferromagnetic"}, "notes_on_the_results": {"notes": ["Electrons: 9.94 mₑ along b, 320 along [101] and 1300 at 26° from c, with a harmonic mean of 28.7. Their density-of-states mass, with all bands and valleys, is 15.3 mₑ. At the edge's own wavevector, the next band of its spin lies 0.07 eV higher. Among the states within 0.1 eV of the edge, that vertical distance falls to about 0.06 eV.", "Holes: 15.3 mₑ at 22° from c, 110 at 5° from [101] and 120 along b, with a harmonic mean of 36.2. Their density-of-states mass, with all bands and valleys, is 17.7 mₑ. At the edge's own wavevector, the next band of its spin lies 0.17 eV lower. Among the states within 0.1 eV of the edge, that vertical distance falls to about 0.15 eV.", "The gap of these bands, 1.59 eV, is well under HSE06's, 2.87, but HSE06 can overstate the gaps of such compounds, so either may be the nearer.", "The magnetic cell is twice as large as the crystal's primitive cell. That folds the bands, so the next band can be the same one, brought from another wavevector."], "on_the_method": {"known_error": "We have no test on magnets or on crystals of molecules or on bands as narrow as its electrons' and holes', whose masses depend strongly on the functional and the U, and whose real carriers often hop as small polarons."}}, "run_times": {"this_property": ["r²SCAN+U+rVV10 single point with band energies, 5 runs (22 atoms, 72 k-points, spin-polarised): from 19 s (bands at 1 k-point) to 2.1 min (bands at 132 k-points) on 16 vCPUs (Intel Xeon), summing to 7.0 min.", "BoltzTraP2, band interpolation and Boltzmann transport (22 atoms, 26 bands, 132 irreducible k-points): 6 s on 4 vCPUs (AMD EPYC).", "Together these used 1.9 vCPU-hours."]}}